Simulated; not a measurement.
{"formula": "Hf6FeAs2", "space_group": "P-62m", "property": "magnetic moments under pressure", "method": {"name": "r²SCAN, from cells of slightly less and more volume with the shape and atoms relaxed, at 0 K", "program": "dft", "known_error": "In our tests of r²SCAN on three strongly magnetic metals, the net moment's fall with pressure was within 12% of the measured one in two of them, but three times too small in YFe₂, and in 29 crystals whose d ln m/d ln V was 1 or more, another meta-GGA found no magnetic order in half, and typically differed by a factor of two in the rest."}, "notes": ["The values leave out spin–orbit coupling.", "The remaining notes are on the crystal's structure and ground state.", "r²SCAN puts the magnetic metals Cr, Fe and Co too low in energy beside many of their compounds, so one that has been made can seem unstable, most of all where that element is among its competing phases.", "r²SCAN can give a metal moments that are too large, or that the real one lacks, and can choose the wrong order."], "caution": "Some of these results are doubtful; see the notes after them.", "structure": {"cell": {"a": 7.428, "c": 3.53}, "sites": [["Hf", "3f", 0.4092, 0, 0], ["Hf", "3g", 0.753, 0, 0.5], ["Fe", "1a", 0, 0, 0], ["As", "2d", "1/3", "2/3", 0.5]], "relaxed_in": "r²SCAN", "starting_structure": "a calculated one from the Open Quantum Materials Database"}, "values": {"log_moment_slope_with_log_volume": 3.24, "hydrostatic_bulk_modulus_GPa": 138}, "ground_state": {"method": "r²SCAN", "program": "dft", "energy_above_hull_meV_per_atom": 38, "magnetic_order": "antiferromagnetic", "kind_of_order_is_decided_in_this_method": false}, "notes_on_the_results": {"notes": ["Those differ slightly, which adds to the error of any difference between the runs, and can by itself fail a check.", "With 2% less and more volume (steps of 0.02 in ln V), and the shape and atoms relaxed, in the same magnetic order, the pressure changes by +2.87 and −2.65 GPa, which is a bulk modulus of 138 GPa. Each 1% of volume changes a by 0.29% and c by 0.41%.", "The integral of the spin density's size, which is 0.23 μB per atom, changes by −6.50% when squeezed and by +6.47% when stretched, so d ln m/d ln V is 3.24.", "Its elastic constants didn't settle whether the structure is mechanically stable, and these results are for it with its symmetry kept.", "The remaining notes are on the crystal's structure and ground state.", "The magnetic order is undecided, since the lowest states are too close to rank with confidence.", "In its magnetic order, a distortion shifts atoms by up to 0.06 Å, which is averaged out in the structure that is given."]}, "run_times": {"this_property": ["r²SCAN relaxation in a fixed cell, 2 runs (36 atoms, 168 k-points, spin-polarised, 3 steps): 4.8 to 7.3 min each on 16 vCPUs.", "r²SCAN relaxation in a fixed cell, 4 runs (36 atoms, 168 k-points, spin-polarised): from 44 min (4 steps) to 89 min (7 steps) on 16 vCPUs, summing to 4.4 h.", "Together these used 74 vCPU-hours."]}}